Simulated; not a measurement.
{"formula": "In2S3", "space_group": "R-3c", "property": "refractive index and optical absorption", "method": {"name": "r²SCAN by independent particles, moved to HSE06's gap, without excitons, local fields, phonons or spin–orbit coupling", "program": "dft", "known_error": "In our tests on 54 crystals with direct gaps over 1.2 eV, it missed the refractive index measured below the gap by 3% on average, while Abbe numbers were about a quarter too high, and absorption near the edge was often only half the measured."}, "notes": ["The onsets share the error of HSE06's gap. In our tests on 150 semiconductors to which it gave 1 to 4 eV, HSE06 missed the measured gap by 0.3 eV on average, and was up to about 1 eV too narrow in ionic ones.", "The remaining notes are on the crystal's structure and ground state.", "The measured crystal that matches it was made under high pressure, and may be only metastable at normal pressure.", "A real form can lie above another if it is made at high pressure or temperature. DFT can also misrank two forms, as r²SCAN puts rutile above anatase, and hcp Co above bcc."], "caution": "Some of these results are doubtful; see the notes after them.", "values": {"refractive_index_at_long_wavelengths": 2.74, "electronic_permittivity": 7.5, "refractive_index_at_589_nm": 3.04, "refractive_index_at_589_nm_by_polarisation": {"across c": 3.02, "along c": 3.07}, "birefringence_at_long_wavelengths": 0.027, "birefringence_at_589_nm": 0.051, "abbe_number": null, "onset_of_direct_absorption_at_1_per_μm_eV": 1.87, "onset_above_band_gap_eV": 0.48, "onset_of_direct_absorption_at_10_per_μm_eV": 3.18, "direct_absorption_at_589_nm_per_μm": 2.4, "efficiency_of_an_ideal_solar_cell_0.5_μm_thick_by_direct_absorption_percent": 19.9}, "measured": ["Measured on In2S3 (I41/amd): electronic permittivity 6.5.", "Measured on In2S3 (β, I41/amd): electronic permittivity 6.5 (300 K, n-type).", "Measured on In2S3 (γ, P-3m1): refractive index 2.84 (300 K, Sb-doped).", "Measured on In2S3 (γ, P-3m1): refractive index 3.06 (300 K, As-doped)."], "structure": {"cell": {"a": 6.601, "c": 17.728}, "sites": [["In", "12c", 0, 0, 0.1455], ["S", "18e", 0.2995, 0, 0.25]], "relaxed_in": "r²SCAN", "starting_structure": "a measured one from the Crystallography Open Database"}, "ground_state": {"method": "r²SCAN", "program": "dft", "energy_above_hull_meV_per_atom": 21, "magnetic_order": "none"}, "notes_on_the_results": {"notes": ["Every transition is moved up by 0.39 eV, which makes the least direct gap 1.62 eV, as in HSE06. The band gap in HSE06 is 1.39 eV, and without phonons nothing is absorbed between the two.", "The transition across r²SCAN's least direct gap, at Γ, is allowed: its Kane energy 2|p|²/m is 2.8 eV, as a mean over polarisations (4.1 across c and 0.00 along c). That is summed over the 2 transitions within about 0.03 eV of the lowest.", "Some polarisation reaches 1 per μm at 1.70 eV, and at 1.95 eV all of them do, a spread of 0.25 eV. By axis, it is first reached at 1.70 eV across c and 1.95 eV along c.", "Up to 9 eV, the mean ε₂, smoothed, has peaks of 11 at 4.1 eV and 12 at 6.1 eV.", "Light of 589 nm lies above the direct gap, so the index there is the real part of a complex one, which we haven't tested and which can change fast with the wavelength. The mean index rises by 0.1483 from 656 to 486 nm, for an Abbe number of 13.8, which doesn't count, since the crystal absorbs at or near those wavelengths.", "Sunlight (AM1.5G) offers 33.2 mA/cm² above the band gap of 1.39 eV, of which a film 500 nm thick on a mirror, with no reflection at its front, absorbs 19.9. With only the radiative loss of a perfect absorber with that gap, a film's efficiency would be 19.9%.", "The remaining notes are on the crystal's structure and ground state.", "The crystal lies 21 meV per atom above another structure of this formula, a measured one (COD 4000813) in space group I4_1/amd.", "At its size, the gap in r²SCAN is typically 20 to 40% too narrow, by our tests, and can be under half the real one."]}, "run_times": {"this_property": ["HSE06 single point with band energies (10 atoms, 4×4×4 k-mesh, bands at 2 k-points): 41 s on 16 vCPUs (AMD EPYC).", "r²SCAN single point with independent-particle optics, 2 runs (10 atoms, 108 k-points): 5 s (1 k-point for the optics, 15 empty bands) and 4.2 min (43 empty bands) on 4 vCPUs.", "Together these used 28 vCPU-minutes."]}}